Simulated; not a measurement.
{"formula": "Rb3Ag2PuCl9", "space_group": "C2/m", "property": "band gap", "method": {"name": "HSE06, without phonons or spin–orbit coupling", "program": "dft", "known_error": "We have no test on such magnets, and in our tests on four magnetic dioxides of actinides HSE06 missed the measured gap by 0.3 eV on average."}, "notes": ["Whether the gap is direct is judged in the zone of the magnetic cell, which is twice as large as the crystal's primitive cell and folds its bands.", "Spin–orbit coupling, which is left out, splits a partly filled f shell, and may change this gap markedly.", "The remaining notes are on the crystal's structure and ground state.", "A partly filled 5f shell has several states in r²SCAN, and a calculation can end in one that is up to 0.1 eV per atom above the lowest, with another gap and another ranking of the magnetic orders. An order of the 5f electrons can distort a crystal far more here than it really does: in our tests it strained a cubic one by 3.5%.", "r²SCAN puts the filled 5f levels of plutonium too high and the empty ones too low, so the real gap may be much wider than r²SCAN's, as it was by 1.5 to 2 eV in our tests of three dioxides.", "r²SCAN+rVV10 can choose the wrong magnetic order, or give one to a crystal that really has none."], "caution": "The crystal's structure or ground state is in some doubt; see the notes after the results.", "structure": {"cell": {"a": 12.505, "b": 7.504, "c": 9.245, "beta": 90.69}, "sites": [["Rb", "2a", 0, 0, 0], ["Rb", "4i", 0.3278, 0, 0.2774], ["Ag", "4i", 0.3317, 0, 0.8398], ["Pu", "2c", 0, 0, 0.5], ["Cl", "2b", 0, 0.5, 0], ["Cl", "4e", 0.25, 0.25, 0], ["Cl", "4i", 0.1946, 0, 0.6163], ["Cl", "8j", 0.0573, 0.2473, 0.3183]], "relaxed_in": "r²SCAN+rVV10", "starting_structure": "a calculated one from the Alexandria database"}, "values": {"band_gap_eV": 0.52, "gap_type": "indirect", "least_direct_gap_eV": 0.61, "band_gap_with_spin_orbit_eV": null}, "ground_state": {"method": "r²SCAN+rVV10", "program": "dft", "energy_above_hull_meV_per_atom": 25, "band_gap_eV": 0.1, "band_gap_with_spin_orbit_eV": 0.1, "magnetic_order": "antiferromagnetic"}, "notes_on_the_results": {"notes": ["HSE06 with spin–orbit coupling isn't set up here for magnets. The change that the coupling makes in r²SCAN+rVV10 would leave a gap of 0.52 eV, but what it does to this partly filled shell there needn't hold in HSE06.", "The remaining notes are on the crystal's structure and ground state.", "The crystal's relaxation began in space group P-3m1 with 15 atoms in the primitive cell, and didn't keep that symmetry.", "The ground state's moments on plutonium are the spins alone, without the orbital moments that spin–orbit coupling brings. The real moments on plutonium, and their order, may be quite different, or they may vanish.", "The ground state's band edges weren't searched for again with spin–orbit coupling, so its gap with that may be too wide."]}, "run_times": {"this_property": ["HSE06 single point with band energies, 3 runs (30 atoms, 12 k-points, spin-polarised): from 32 min (bands at 7 k-points) to 50 min (bands at 9 k-points) on 32 vCPUs (Intel Xeon), summing to 2.2 h.", "PBEsol+U single point, 2 runs (30 atoms, 4 k-points, spin-polarised): 25 to 49 s each on 4 vCPUs (Intel Xeon).", "PBEsol+U single point (30 atoms, 4 k-points, spin-polarised): 69 s on 16 vCPUs (AMD EPYC).", "PBEsol+U search for the lowest filling of the orbitals (30 atoms, 4 k-points, spin-polarised, light settings): 4.7 min on 4 vCPUs (Intel Xeon).", "Together these used 71 vCPU-hours."]}}